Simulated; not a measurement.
{"formula": "VP3O9", "space_group": "Cc", "property": "electric field gradients and quadrupole couplings", "method": {"name": "r²SCAN+U (U = 1 eV on V)", "program": "dft", "known_error": "In our tests on 74 crystals, none a known magnet or with a U, 83 quadrupole couplings lay typically 10% from the measured ones, but small ones can be far off, and in four salts with nearly degenerate d orbitals Fe's Mössbauer splittings were mostly 1.6 to 3 times too large."}, "notes": ["The gradients are for atoms at rest. Vzz is the tensor's principal value of largest size. A coupling is the size of eQVzz/h, for the isotope's tabulated quadrupole moment Q (Stone, IAEA, INDC(NDS)-0833, 2021). A site's number counts its element's sites in the structure's order.", "The gradients are those of the magnetic state, whose order, uneven filling of the orbitals or slight distortion can give a site a gradient or an asymmetry that the structure's symmetry forbids. Where it makes a site's atoms differ, the largest is given. An NQR line leaves out the hyperfine field of that order, which would split it.", "The remaining notes are on the crystal's structure and ground state.", "In our tests on oxides, the gap in r²SCAN with a U missed measured ones by 0.5 eV on average, and was about as often too wide as too narrow.", "r²SCAN+U can choose the wrong magnetic order, or give one to a crystal that really has none."], "caution": "Some of these results are doubtful; see the notes after them.", "structure": {"cell": {"a": 13.242, "b": 19.169, "c": 9.473, "beta": 127.19}, "sites": [["V", "4a", 0, 0.0796, 0], ["V", "4a", 0.0034, 0.4116, 0.0035], ["V", "4a", 0.4812, 0.2553, 0.9666], ["P", "4a", 0.1287, 0.1958, 0.303], ["P", "4a", 0.1294, 0.1365, 0.8091], ["P", "4a", 0.146, 0.4728, 0.8382], ["P", "4a", 0.2253, 0.3552, 0.7098], ["P", "4a", 0.2529, 0.3135, 0.2546], ["P", "4a", 0.2653, 0.0197, 0.7743], ["P", "4a", 0.348, 0.1369, 0.6541], ["P", "4a", 0.3522, 0.1978, 0.1529], ["P", "4a", 0.3651, 0.4691, 0.6807], ["O", "4a", 0.0179, 0.214, 0.2987], ["O", "4a", 0.0283, 0.1094, 0.818], ["O", "4a", 0.0476, 0.4644, 0.8666], ["O", "4a", 0.0914, 0.1703, 0.6419], ["O", "4a", 0.0987, 0.163, 0.1381], ["O", "4a", 0.1295, 0.4695, 0.2211], ["O", "4a", 0.1288, 0.3086, 0.5641], ["O", "4a", 0.1343, 0.3374, 0.083], ["O", "4a", 0.1534, 0.0183, 0.1232], ["O", "4a", 0.1548, 0.4007, 0.7652], ["O", "4a", 0.22, 0.2609, 0.3525], ["O", "4a", 0.2177, 0.1445, 0.4625], ["O", "4a", 0.2171, 0.1897, 0.9669], ["O", "4a", 0.2282, 0.076, 0.8579], ["O", "4a", 0.2639, 0.4083, 0.6202], ["O", "4a", 0.2824, 0.4761, 0.0251], ["O", "4a", 0.3285, 0.0616, 0.7017], ["O", "4a", 0.3343, 0.2702, 0.2151], ["O", "4a", 0.3403, 0.3667, 0.3878], ["O", "4a", 0.34, 0.324, 0.873], ["O", "4a", 0.3565, 0.1887, 0.7781], ["O", "4a", 0.3678, 0.0209, 0.4307], ["O", "4a", 0.374, 0.1422, 0.278], ["O", "4a", 0.3978, 0.499, 0.8497], ["O", "4a", 0.4524, 0.2095, 0.1293], ["O", "4a", 0.4557, 0.1355, 0.6435], ["O", "4a", 0.4736, 0.4459, 0.6845]], "relaxed_in": "r²SCAN+U (U = 1 eV on V)", "starting_structure": "a measured one from the Crystallography Open Database"}, "values": {"sites": {"V1": {"Vzz_1e21_V_per_m2": -9.96, "asymmetry": 0.25, "Vzz_axis": "towards a neighbouring O", "isotope": "51V", "quadrupole_coupling_size_MHz": 12.5, "highest_NQR_line_MHz": 2.67}, "V2": {"Vzz_1e21_V_per_m2": 8.06, "asymmetry": 0.28, "Vzz_axis": "at 60° to its shortest bond (to O)", "isotope": "51V", "quadrupole_coupling_size_MHz": 10.1, "highest_NQR_line_MHz": 2.15}, "V3": {"Vzz_1e21_V_per_m2": 7.89, "asymmetry": 0.46, "Vzz_axis": "at 51° to its shortest bond (to O)", "isotope": "51V", "quadrupole_coupling_size_MHz": 9.91, "highest_NQR_line_MHz": 2.08}, "P1": {"Vzz_1e21_V_per_m2": -6.83, "asymmetry": 0.64}, "P2": {"Vzz_1e21_V_per_m2": -7.26, "asymmetry": 0.6}, "P3": {"Vzz_1e21_V_per_m2": -6.65, "asymmetry": 0.55}, "P4": {"Vzz_1e21_V_per_m2": -6.53, "asymmetry": 0.84}, "P5": {"Vzz_1e21_V_per_m2": -6.47, "asymmetry": 0.81}, "P6": {"Vzz_1e21_V_per_m2": -6.32, "asymmetry": 0.86}, "P7": {"Vzz_1e21_V_per_m2": -6.52, "asymmetry": 0.56}, "P8": {"Vzz_1e21_V_per_m2": -6.79, "asymmetry": 0.57}, "P9": {"Vzz_1e21_V_per_m2": -6.86, "asymmetry": 0.65}, "O1": {"Vzz_1e21_V_per_m2": 9.53, "asymmetry": 0.09, "isotope": "17O", "quadrupole_coupling_size_MHz": 5.9, "highest_NQR_line_MHz": 1.77}, "O2": {"Vzz_1e21_V_per_m2": 9.63, "asymmetry": 0.1, "isotope": "17O", "quadrupole_coupling_size_MHz": 5.96, "highest_NQR_line_MHz": 1.78}, "O3": {"Vzz_1e21_V_per_m2": 9.61, "asymmetry": 0.14, "isotope": "17O", "quadrupole_coupling_size_MHz": 5.95, "highest_NQR_line_MHz": 1.78}, "O4": {"Vzz_1e21_V_per_m2": 9.81, "asymmetry": 0.34, "isotope": "17O", "quadrupole_coupling_size_MHz": 6.07, "highest_NQR_line_MHz": 1.78}, "O5": {"Vzz_1e21_V_per_m2": 9.1, "asymmetry": 0.2, "isotope": "17O", "quadrupole_coupling_size_MHz": 5.63, "highest_NQR_line_MHz": 1.68}, "O6": {"Vzz_1e21_V_per_m2": 9.97, "asymmetry": 0.09, "isotope": "17O", "quadrupole_coupling_size_MHz": 6.17, "highest_NQR_line_MHz": 1.85}, "O7": {"Vzz_1e21_V_per_m2": 9.89, "asymmetry": 0.04, "isotope": "17O", "quadrupole_coupling_size_MHz": 6.12, "highest_NQR_line_MHz": 1.84}, "O8": {"Vzz_1e21_V_per_m2": 9.29, "asymmetry": 0.11, "isotope": "17O", "quadrupole_coupling_size_MHz": 5.75, "highest_NQR_line_MHz": 1.72}, "O9": {"Vzz_1e21_V_per_m2": 10.1, "asymmetry": 0.08, "isotope": "17O", "quadrupole_coupling_size_MHz": 6.23, "highest_NQR_line_MHz": 1.87}, "O10": {"Vzz_1e21_V_per_m2": 14.9, "asymmetry": 0.22, "isotope": "17O", "quadrupole_coupling_size_MHz": 9.23, "highest_NQR_line_MHz": 2.74}, "O11": {"Vzz_1e21_V_per_m2": 14.5, "asymmetry": 0.29, "isotope": "17O", "quadrupole_coupling_size_MHz": 8.97, "highest_NQR_line_MHz": 2.65}, "O12": {"Vzz_1e21_V_per_m2": 14.7, "asymmetry": 0.29, "isotope": "17O", "quadrupole_coupling_size_MHz": 9.12, "highest_NQR_line_MHz": 2.69}, "O13": {"Vzz_1e21_V_per_m2": 14.9, "asymmetry": 0.34, "isotope": "17O", "quadrupole_coupling_size_MHz": 9.2, "highest_NQR_line_MHz": 2.7}, "O14": {"Vzz_1e21_V_per_m2": 14.5, "asymmetry": 0.27, "isotope": "17O", "quadrupole_coupling_size_MHz": 8.95, "highest_NQR_line_MHz": 2.65}, "O15": {"Vzz_1e21_V_per_m2": 14.3, "asymmetry": 0.29, "isotope": "17O", "quadrupole_coupling_size_MHz": 8.85, "highest_NQR_line_MHz": 2.61}, "O16": {"Vzz_1e21_V_per_m2": 14.4, "asymmetry": 0.39, "isotope": "17O", "quadrupole_coupling_size_MHz": 8.94, "highest_NQR_line_MHz": 2.61}, "O17": {"Vzz_1e21_V_per_m2": 14.9, "asymmetry": 0.26, "isotope": "17O", "quadrupole_coupling_size_MHz": 9.23, "highest_NQR_line_MHz": 2.73}, "O18": {"Vzz_1e21_V_per_m2": 14.6, "asymmetry": 0.24, "isotope": "17O", "quadrupole_coupling_size_MHz": 9.02, "highest_NQR_line_MHz": 2.67}, "O19": {"Vzz_1e21_V_per_m2": 10.0, "asymmetry": 0.06, "isotope": "17O", "quadrupole_coupling_size_MHz": 6.19, "highest_NQR_line_MHz": 1.86}, "O20": {"Vzz_1e21_V_per_m2": 9.54, "asymmetry": 0.05, "isotope": "17O", "quadrupole_coupling_size_MHz": 5.9, "highest_NQR_line_MHz": 1.77}, "O21": {"Vzz_1e21_V_per_m2": 9.46, "asymmetry": 0.07, "isotope": "17O", "quadrupole_coupling_size_MHz": 5.86, "highest_NQR_line_MHz": 1.75}, "O22": {"Vzz_1e21_V_per_m2": 9.61, "asymmetry": 0.09, "isotope": "17O", "quadrupole_coupling_size_MHz": 5.95, "highest_NQR_line_MHz": 1.78}, "O23": {"Vzz_1e21_V_per_m2": 9.84, "asymmetry": 0.09, "isotope": "17O", "quadrupole_coupling_size_MHz": 6.09, "highest_NQR_line_MHz": 1.82}, "O24": {"Vzz_1e21_V_per_m2": 9.28, "asymmetry": 0.24, "isotope": "17O", "quadrupole_coupling_size_MHz": 5.75, "highest_NQR_line_MHz": 1.7}, "O25": {"Vzz_1e21_V_per_m2": 9.52, "asymmetry": 0.01, "isotope": "17O", "quadrupole_coupling_size_MHz": 5.89, "highest_NQR_line_MHz": 1.77}, "O26": {"Vzz_1e21_V_per_m2": 9.47, "asymmetry": 0.09, "isotope": "17O", "quadrupole_coupling_size_MHz": 5.86, "highest_NQR_line_MHz": 1.76}, "O27": {"Vzz_1e21_V_per_m2": 9.39, "asymmetry": 0.13, "isotope": "17O", "quadrupole_coupling_size_MHz": 5.82, "highest_NQR_line_MHz": 1.74}}}, "ground_state": {"method": "r²SCAN+U", "program": "dft", "energy_above_hull_meV_per_atom": 0, "magnetic_order": "ferromagnetic", "kind_of_order_is_decided_in_this_method": false}, "notes_on_the_results": {"notes": ["By Löwdin's projections, V1's d orbitals hold 3.12 electrons, and dxy + dx²−y² − (dxz + dyz)/2 − dz² is −0.75, with z along the axis of Vzz; V2's d orbitals hold 3.11 electrons, and dxy + dx²−y² − (dxz + dyz)/2 − dz² is +0.51, with z along the axis of Vzz; V3's d orbitals hold 3.11 electrons, and dxy + dx²−y² − (dxz + dyz)/2 − dz² is +0.52, with z along the axis of Vzz. These counts move charge from anions to cations, so they compare only between sites with like neighbours, and to about 0.03 electron. A positive imbalance makes Vzz more positive, but uneven p orbitals, which aren't counted, often outweigh it.", "Where the asymmetry is near 1, Vzz's sign and axis say little.", "The remaining notes are on the crystal's structure and ground state.", "The magnetic order is undecided, since the lowest states are too close to rank with confidence.", "The electrons with a U may settle in several states, and this is the lowest that a search found in this cell."]}, "run_times": {"this_property": ["r²SCAN+U single point with electric field gradients (78 atoms, 48 k-points, spin-polarised): 7.8 min on 16 vCPUs (AMD EPYC).", "r²SCAN+U single point (78 atoms, 48 k-points, spin-polarised): 10 min on 16 vCPUs (AMD EPYC).", "Together these used 4.8 vCPU-hours."]}}